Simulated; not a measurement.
{"formula": "Mg2SiO4", "space_group": "P-3m1", "property": "point defect", "of": {"defect": "interstitial Mg"}, "method": {"name": "HSE06 supercell at one k-point, with the atoms held where r²SCAN left them after a search in PBEsol, and corrected for its size", "program": "VASP 6.6.1, with our DFT code for the band gap and the permittivities, and pydefect 0.10.1 for the correction", "known_error": "This sort of defect wasn't checked systematically, but donors' levels deeper than 0.1 eV were 0.3 eV from measured ones on average, and anion vacancies' 0.5 eV."}, "notes": ["Charges from +2 to 0 were calculated, in a supercell of 84 atoms whose images lie 9.6 Å apart. There, at one mean-value k-point, away from Γ, VASP relaxed six defect structures with PBEsol, and then, with r²SCAN, the best at each charge that the defect held. A relaxation stops, often at its first step in the second functional, once it is predicted to gain under 4 meV more in the first or 8 meV in the second, and that gain is counted. One that runs out of steps may have up to 50 meV left. The size correction (after Kumagai and Oba) uses a static permittivity of 6.7 to 7.9 by axis.", "Only its likeliest places were calculated, so a lower one may have been missed. Only the nearest neighbours are listed, so longer bonds may be left out.", "The remaining notes are on the crystal's structure and ground state.", "A real form can lie above another if it is made at high pressure or temperature. DFT can also misrank two forms, as r²SCAN puts rutile above anatase, and hcp Co above bcc.", "The gap in r²SCAN is typically 20 to 30% too narrow, by our tests."], "caution": "Some of these results are doubtful; see the notes after them.", "structure": {"cell": {"a": 5.939, "c": 4.777}, "sites": [["Mg", "1a", 0, 0, 0], ["Mg", "3f", 0.5, 0, 0.5], ["Si", "2d", "1/3", "2/3", 0.073], ["O", "2d", "1/3", "2/3", 0.735], ["O", "6i", 0.1884, 0.8116, 0.2232]], "relaxed_in": "r²SCAN", "starting_structure": "a calculated one from the Materials Project"}, "values": {"host_band_gap_eV": 6.67, "stable_charges": [2, 1, 0], "further_charges_may_be_stable": true, "transition_levels": [{"charges": "+2/+1", "above_valence_band_eV": 5.95, "below_conduction_band_eV": 0.72}, {"charges": "+1/0", "above_valence_band_eV": null, "below_conduction_band_eV": null}]}, "ground_state": {"method": "r²SCAN", "program": "our DFT code", "energy_above_hull_meV_per_atom": 66, "magnetic_order": "none"}, "notes_on_the_results": {"notes": ["VASP then ran HSE06 on two of the defect's structures and on the perfect cell, with the atoms held. Those are the states that were stable in r²SCAN or might become so, and the hybrid hasn't tested any other charge. The valence-band top is the perfect cell's highest level, moved by r²SCAN's step from its k-point to the true top, and the gap of 6.7 eV is HSE06's by our DFT code.", "As the Fermi level rises through the gap, the defect's charge goes from +2 to +1, then 0. (+2/+1) lies 5.95 eV above the valence-band top and 0.72 eV below the conduction-band bottom. (+1/0) isn't settled: at a charge of 0, a further electron may well be held like the one before it, but this method can't show by how much. It isn't known whether the defect can turn negative.", "Counting from the valence-band top, the study from r²SCAN's energies, in the same gap, has (+2/+1) at 5.46 eV; (+1/0) not settled. That study's energy at a charge of +1 isn't plain r²SCAN's, whose self-interaction tends to spread a carrier. The trapped electron's energy is taken from its orbital, as calculated in the same structure without that carrier. Not all of that study's levels are settled.", "At a charge of +2, it has 6 O at 2.23 Å. At a charge of +1, with one unpaired electron and 30% of the atoms' spin on one Mg, it has 6 O at 2.16 to 2.52 Å.", "With self-interaction taken out, the study in r²SCAN traps an electron 1.21 eV from the conduction-band bottom, at a charge of +1. Methods can differ by half an eV or more on such a carrier, even on one structure.", "HSE06 often makes so wide a gap too narrow, by a few tenths of an eV or, in the widest, by over 2 eV, so levels may lie further from one edge or both than is given, and one just inside the true gap may be missed.", "The remaining notes are on the crystal's structure and ground state.", "The crystal lies 66 meV per atom above another structure of this formula, a measured one (COD 9014297) in space group Pnma."]}, "run_times": {"this_property": ["Our DFT code, r²SCAN single point (14 atoms, 80 k-points): 6 s on 4 vCPUs (AMD EPYC).", "Our DFT code, HSE06 single point (14 atoms, 48 k-points): 13 s on 16 vCPUs (AMD EPYC).", "Our DFT code, r²SCAN single point with band energies (14 atoms, 150 k-points, bands at 4 k-points): 9 s on 4 vCPUs (AMD EPYC).", "Our DFT code, r²SCAN DFPT Γ-point phonons, permittivity and Born charges with their ground state (14 atoms, 80 k-points, further k-points of its own for the field's response): 19 s on 16 vCPUs (AMD EPYC).", "pydefect, finite-size charge corrections, 14 runs: 2 to 6 s each on 4 vCPUs, summing to 44 s.", "Its runs, timed or not, include those on the perfect crystal, and the semilocal search for the defect's structures."]}}